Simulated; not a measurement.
{"formula": "AlTi3S6", "space_group": "P-1", "property": "refractive index and optical absorption", "method": {"name": "r²SCAN by independent particles, moved to HSE06's gap, without excitons, local fields, phonons or spin–orbit coupling", "program": "dft", "known_error": "We have no test on magnets, and in our tests on 54 other crystals with direct gaps over 1.2 eV, it missed the refractive index measured below the gap by 3% on average."}, "notes": ["HSE06 can hold up moments and open a false gap in a compound that is really a metal, as many with one d electron or a mixed valence are.", "The onsets share the error of HSE06's gap. In our tests on 44 magnetic insulators of 3d metals, HSE06 missed the measured gap, mostly an edge of absorption, by 0.7 eV on average, and was usually too wide.", "The remaining notes are on the crystal's structure and ground state.", "r²SCAN can choose the wrong magnetic order, or give one to a crystal that really has none."], "caution": "Some of these results are doubtful; see the notes after them.", "structure": {"cell": {"a": 5.957, "b": 5.991, "c": 6.685, "alpha": 64.65, "beta": 63.93, "gamma": 60.26}, "sites": [["Al", "1a", 0, 0, 0], ["Ti", "1h", 0.5, 0.5, 0.5], ["Ti", "2i", 0.1605, 0.1999, 0.4788], ["S", "2i", 0.0868, 0.4041, 0.7608], ["S", "2i", 0.2394, 0.9102, 0.2551], ["S", "2i", 0.4044, 0.7637, 0.7474]], "relaxed_in": "r²SCAN", "starting_structure": "a calculated one from the Alexandria database"}, "values": {"refractive_index_at_long_wavelengths": 4.38, "electronic_permittivity": 20.2, "refractive_index_at_589_nm": 1.79, "refractive_index_at_589_nm_by_polarisation": {"at 9° from a": 0.81, "at 39° from b": 1.72, "perpendicular to the ab plane": 2.85}, "birefringence_at_long_wavelengths": 2.435, "birefringence_at_589_nm": 2.042, "abbe_number": null, "onset_of_direct_absorption_at_1_per_μm_eV": 0.84, "onset_above_band_gap_eV": 0.31, "onset_of_direct_absorption_at_10_per_μm_eV": 0.91, "direct_absorption_at_589_nm_per_μm": 37, "efficiency_of_an_ideal_solar_cell_0.5_μm_thick_by_direct_absorption_percent": 12.5}, "ground_state": {"method": "r²SCAN", "program": "dft", "energy_above_hull_meV_per_atom": 59, "magnetic_order": "antiferromagnetic"}, "notes_on_the_results": {"notes": ["Every transition is moved up by 0.65 eV, which makes the least direct gap 0.84 eV, as in HSE06. The band gap in HSE06 is 0.52 eV, and without phonons nothing is absorbed between the two.", "The transition across r²SCAN's least direct gap is weak: its Kane energy 2|p|²/m is 0.35 eV, as a mean over polarisations. No transition at that point up to 3.0 eV higher has a mean Kane energy of 1 eV. But absorption is strong just above that gap, so the transition across the least direct gap doesn't describe the edge.", "Some polarisation reaches 1 per μm at 0.84 eV, and at 0.99 eV all of them do, a spread of 0.15 eV. The first polarisation lies at 16° from a and the last at 41° from b, 90° apart.", "Up to 8 eV, the mean ε₂, smoothed by 0.1 eV, has peaks of 36 at 1.4 eV, 6.0 at 3.2 eV and 10 at 5.3 eV.", "Light of 589 nm lies above the direct gap, so the index there is the real part of a complex one, which we haven't tested and which can change fast with the wavelength. The mean index rises by 0.3789 from 656 to 486 nm, for an Abbe number of 2.1, which doesn't count, since the crystal absorbs at or near those wavelengths.", "The mean indices, the absorption, its onsets and the efficiency are from n and k averaged over the three principal polarisations, whose permittivities are the eigenvalues of the complex tensor. The electronic permittivity is the mean of those eigenvalues in the static limit, and so needn't be the mean index squared. At 589 nm the three polarisations have indices of 0.81, 1.72 and 2.85, and coefficients 4πk/λ of 55, 49 and 6.3 per μm. The onsets that are given for single polarisations are for linear ones, which needn't be these. Where the polarisations differ much, a real film or powder can be far from their mean, depending on its grains' size and orientation. For the first polarisation, ε₁ is negative, and a flat face would reflect 67% of the light, so the coefficient says how fast light dies away inside the crystal, and not how much of a beam is absorbed. Strong transitions at lower photon energies push at least one polarisation's ε₁ near or below zero there. Local fields and those transitions' lifetimes would move and weaken that resonance, so the values at this wavelength are only rough.", "Sunlight (AM1.5G) offers 66.0 mA/cm² above the band gap of 0.52 eV, of which a film 500 nm thick on a mirror, with no reflection at its front, absorbs 52.5 by direct transitions. With only the radiative loss of a perfect absorber with that gap, a film's efficiency would be 12.5%. That is as uncertain as the absorption near the edge.", "The shift exceeds the gap that it corrects, so the strength of the absorption near the edge is uncertain. Where that absorption is strong, the index is uncertain too, even at long wavelengths. In a magnet one shift for all transitions is crude, and those within an ion's own shell, which colour many such crystals, are missing.", "The remaining notes are on the crystal's structure and ground state.", "The crystal's relaxation began in space group R-3 with 10 atoms in the primitive cell, and didn't keep that symmetry.", "Against the structure on which the magnetic orders were first compared, the lowest one's relaxation strains the crystal by up to 1.7% and shifts atoms by up to 0.14 Å.", "Calculated moments can open a gap as narrow as this crystal's in one that is really a metal, as r²SCAN's do in TaSe₂, though a real gap may also be wider."]}, "run_times": {"this_property": ["HSE06 single point with band energies, 3 runs (20 atoms, 18 k-points, spin-polarised): from 33 s to 70 s (both of those: bands at 10 k-points) on 16 vCPUs, summing to 2.7 min.", "PBEsol+U single point, 2 runs (20 atoms, 12 k-points, spin-polarised): 13 to 25 s each on 4 vCPUs (Intel Xeon).", "PBEsol+U search for the lowest filling of the orbitals (20 atoms, 12 k-points, spin-polarised, light settings): 4.0 min on 4 vCPUs (Intel Xeon).", "r²SCAN single point with independent-particle optics (20 atoms, 392 k-points, 177 bands, k·p interpolation between the k-points, spin-polarised): 4.7 min on 16 vCPUs (Intel Xeon).", "r²SCAN single point with independent-particle optics (20 atoms, 392 k-points, 1 k-point for the optics, 54 empty bands, spin-polarised): 5.8 min on 16 vCPUs (Intel Xeon).", "Together these used 3.8 vCPU-hours."]}}